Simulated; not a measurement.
{"material": "amorphous Zr₇₆Si₁₅Sr₉ oxide", "nominal_atomic_percent": {"O": 65.64, "Si": 5.15, "Sr": 3.09, "Zr": 26.12}, "how_its_cells_were_made": "The learned potential PET-MAD-S 1.6 cooled 6 melts of about 100 atoms (starting temperature 3600 to 4200 K) at 79 to 92 K/ps, with its pressure corrected to DFT's, to 45% of their starting temperature, and then to 300 K in a few ps. VASP, in r²SCAN+rVV10 without spin, then relaxed each glass's atoms and volume at 0 K. Springs kept the hot anions from pairing. So fast a quench leaves more disorder than a real glass has, and the composition may really crystallise or unmix.", "cells": 6, "density": {"method": "The volume that VASP's r²SCAN+rVV10 gave after the learned potential's quench.", "known_error": "It was 4% from the measured density (root mean square) in 45 oxide glasses and dense films.", "g_per_cm3": 4.98}, "thermal_conductivity": {"method": "Calculated by the harmonic theory of Allen and Feldman, in r²SCAN+rVV10 without spin, by our plane-wave PAW DFT code. That relaxed each cell's atoms again at its volume, to 0.003 eV/Å, and found its force constants by perturbation theory, at 500 eV and Γ. They were interpolated to 4×4×4 wavevectors, with the long-ranged forces of the Born charges. A mode's diffusivity sums its couplings to the others by the heat flux, and we gave that sum's delta function a Gaussian's standard deviation of 1.1 to 1.2 meV, which is four spacings of the lower half of the modes. The modes have Bose–Einstein statistics, and the structure is frozen at every temperature. Anharmonicity, the long free paths of sound waves, any electrons' heat and a film's interfaces are left out.", "known_error": "It usually reads low, and it failed its check on films. For about 55 bulk oxide glasses at room temperature, it gave a median 0.8 of the measured value, and 0.65 to 1.1 for eight in ten. About a quarter of those were measured as diffusivities, which we multiplied by our own heat capacities. For 19 oxide and nitride films the median was 0.8 too, but that range was 0.5 to 1.6, and it predicted the changes between one laboratory's films no better than assuming none. In–Zn and In–Ga–Zn oxides read 0.45 to 0.75, and no oxide of Hf or Zr could be checked. Other temperatures are nearly unchecked, and the cold values can be much lower still, as Si₃N₄'s was at 100 K.", "numerical_tests": "In tests on three to fourteen oxide cells each, other k-points, a higher cutoff or HSE06 moved the value at 300 K by under 2%. Twice the atoms moved Al₂O₃'s by 2%, and SiO₂'s by −1 ± 8%. VASP's force constants, with our own sum, agreed within 3% in two cells.", "cautions": ["Some of these results are doubtful; see the notes after them."], "at_300_k_w_per_m_k": 0.922, "its_standard_error_over_the_cells": 0.02, "by_cell_at_300_k_w_per_m_k": {"1": 0.98, "2": 0.925, "3": 0.946, "4": 0.9, "5": 0.836, "6": 0.943}, "thermal_diffusivity_at_300_k_mm2_per_s": 0.386, "by_temperature_w_per_m_k": {"100 K": 0.457, "150 K": 0.64, "200 K": 0.768, "250 K": 0.858, "300 K": 0.922, "400 K": 1.0, "500 K": 1.04, "600 K": 1.07}, "notes_on_the_results": {"cautions": ["In cell 1, some interpolated modes away from Γ are imaginary, and are left out."]}}, "minimum_thermal_conductivity": {"method": "Cahill and Pohl's formula, for comparison, with the speeds of sound from Voigt's averages of VASP's r²SCAN+rVV10 elastic constants. For those a learned potential proposed how the ions follow a strain.", "known_error": "For about 75 oxides and nitrides, the value at 300 K was a median 1.0 times the measured one, and 0.7 to 1.6 for eight in ten. Such cells' Young's moduli average about a fifth under the measured ones, so the speeds are probably a tenth low.", "longitudinal_and_transverse_speeds_km_per_s": [5.65, 3.01], "at_300_k_w_per_m_k": 1.0, "at_high_temperature_w_per_m_k": 1.2}, "thermodynamics": {"method": "Our harmonic sums over the same r²SCAN+rVV10 modes of our DFT code, at constant volume.", "known_error": "They weren't checked against measurements. They leave out anharmonicity, expansion, the glass transition and the configurational entropy.", "heat_capacity_j_per_g_k": {"100 K": 0.188, "150 K": 0.292, "200 K": 0.373, "250 K": 0.434, "300 K": 0.479, "400 K": 0.537, "500 K": 0.571, "600 K": 0.592}, "vibrational_entropy_at_300_k_j_per_k_and_mole_of_atoms": 18.6, "zero_point_energy_mev_per_atom": 72.3}, "vibrations": {"method": "Our sums over the same harmonic r²SCAN+rVV10 modes and Allen–Feldman diffusivities of our DFT code, with the cells pooled. A participation ratio is 1 where all atoms share a mode's energy equally.", "known_error": "They weren't checked against measurements. In four cells of various glasses, VASP's wavenumbers agreed within about 5 cm⁻¹ (root mean square). So small a cell describes the lowest band poorly, and overstates a localised mode's participation ratio.", "columns": ["per cent of the modes", "their mean diffusivity in mm²/s", "per cent of the conductivity at 300 K", "their mean participation ratio at Γ", "per cent of the infrared intensity at Γ, by the Born charges of every cell"], "by_wavenumber_per_cm": {"0 to 100": [6.9, 0.713, 17.1, 0.25, 0.9], "100 to 200": [17.7, 0.482, 28.6, 0.35, 5.3], "200 to 300": [17.2, 0.377, 20.3, 0.43, 14.5], "300 to 400": [15.2, 0.305, 12.9, 0.41, 22.9], "400 to 500": [14.2, 0.291, 10.0, 0.35, 22.6], "500 to 600": [11.5, 0.27, 6.4, 0.31, 13.6], "600 to 700": [6.0, 0.292, 2.9, 0.26, 5.1], "700 to 800": [4.5, 0.209, 1.3, 0.17, 3.6], "800 to 900": [3.0, 0.084, 0.3, 0.07, 4.4], "900 to 1000": [2.7, 0.118, 0.2, 0.07, 4.6], "1000 to 1100": [0.9, 0.094, 0.1, 0.04, 2.1], "1100 to 1200": [0.1, 0.03, 0.0, 0.02, 0.3]}}, "dielectric_response": {"method": "Perturbation theory in r²SCAN+rVV10 by our DFT code, on a shifted 2×2×2 mesh, with the ions' part from the harmonic modes at Γ. One soft mode can dominate that part in a cell, so these are medians over every cell.", "known_error": "These weren't themselves checked against measurements. In 356 oxide cells both constants were a median 2% above those of a method in VASP, whose static constant erred by about 25% against measured oxides. That one was 1.6 to 1.8 times too high for five of nine films with much La or Zr, and only 0.4 to 0.6 of the four highest measured constants, those of Nb₂O₅, SrTa₂O₆, LaLuO₃ and a bismuth borate.", "electronic_dielectric_constant": 4.23, "static_dielectric_constant": 19.2, "mean_born_charges_e": {"O": -2.43, "Si": 3.58, "Sr": 2.64, "Zr": 5.07}}, "run_times": ["r²SCAN+rVV10 relaxation, perturbation theory with a field and Allen–Feldman sums in our DFT code, 6 runs (99 to 102 atoms): 502 to 593 s each on 16 vCPUs (AMD EPYC)."]}